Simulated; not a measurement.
{"formula": "Al2SnCl8", "space_group": "C2/c", "property": "Bader charges", "method": {"name": "r²SCAN+rVV10, with Bader's analysis of the density", "program": "our DFT code", "known_error": "In our tests on over 100 crystals, our DFT code's and VASP's mean charges of an element differed by 0.01 e in the median, and by about 0.3 e at most, in perchlorates, where our DFT code's match a calculation with all the electrons."}, "notes": ["A Bader charge is not an oxidation state: in a salt it's usually smaller, and in an alloy it also counts how the atoms share the space.", "Our own script averages the atoms' charges, and gives any maximum of the density on a bond between two like atoms of a non-metal or metalloid to those atoms.", "The values leave out spin–orbit coupling.", "The remaining notes are on the crystal's structure and ground state.", "The gap of a halide in r²SCAN+rVV10 is typically 25 to 35% too narrow, by our tests.", "With spin–orbit coupling a gap in r²SCAN+rVV10 is usually too narrow, so it needn't be nearer the real one than the gap without."], "structure": {"cell": {"a": 19.161, "b": 6.943, "c": 12.338, "beta": 132.13}, "sites": [["Al", "8f", 0.0977, 0.22, 0.1819], ["Sn", "4e", 0, 0.6074, 0.25], ["Cl", "8f", 0.0482, 0.3014, 0.4462], ["Cl", "8f", 0.1346, 0.2203, 0.0523], ["Cl", "8f", 0.1248, 0.0576, 0.7756], ["Cl", "8f", 0.1727, 0.4451, 0.3443]], "relaxed_in": "r²SCAN+rVV10", "starting_structure": "a calculated one from the Alexandria database"}, "values": {"mean_charges_e": {"Al": 2.46, "Sn": 1.4, "Cl": -0.79}, "mean_basin_volumes_Å3": {"Al": 4.5, "Sn": 21.9, "Cl": 33.1}}, "ground_state": {"method": "r²SCAN+rVV10", "program": "our DFT code", "energy_above_hull_meV_per_atom": 10, "magnetic_order": "none"}, "notes_on_the_results": {"notes": ["The basins leave out 3% of the cell, where the density is under 0.001 electrons per bohr³."]}, "run_times": {"this_property": ["Our DFT code, r²SCAN+rVV10 single point with Bader charges (22 atoms, 72 k-points): 32 s on 16 vCPUs (Intel Xeon)."]}}